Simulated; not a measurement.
{"formula": "BaCd2As2", "space_group": "P-3m1", "property": "self-trapping of a carrier as a small polaron", "of": {"carrier": "hole"}, "method": {"name": "r²SCAN+rVV10 supercell at one k-point, searched from several distortions in PBEsol, with the carrier's self-interaction avoided by taking its energy from an orbital of the distorted, neutral cell and its forces from a run with a twentieth of it", "program": "VASP 6.6.1, with our DFT code for the permittivities", "known_error": "In 34 cases in oxides and halides, of which only three were free holes, it agreed with measurement on whether a carrier traps itself."}, "caution": "Some of these results are doubtful; see the notes after them.", "values": {"trapping_energy_eV": 0.0}, "structure": {"cell": {"a": 4.521, "c": 7.688}, "sites": [["Ba", "1a", 0, 0, 0], ["Cd", "2d", "1/3", "2/3", 0.3708], ["As", "2d", "1/3", "2/3", 0.7367]], "relaxed_in": "r²SCAN+rVV10", "starting_structure": "a calculated one from the Materials Project"}, "ground_state": {"method": "r²SCAN+rVV10", "program": "our DFT code", "energy_above_hull_meV_per_atom": 0, "magnetic_order": "none"}, "notes_on_the_results": {"notes": ["The supercell has 50 atoms, and its images lie 11.0 Å apart. In that cell, at one mean-value k-point, away from Γ, VASP relaxed two starting distortions with PBEsol, in which none bound the hole, and then the likeliest of them with r²SCAN+rVV10. In r²SCAN+rVV10, at that k-point, the undistorted cell's highest filled orbital is 74% on As, 20% on Cd and 6% on Ba, counting only what lies within spheres about the atoms.", "No self-trapped hole was found. From the likeliest starting structure it spread too far to count as localised in both functionals, even when the forces that it exerts on the atoms were artificially increased. So the trapping energy is given as 0. A large polaron, wider than the cell, isn't ruled out.", "A starting distortion around a single atom was calculated for As and Cd, and for no other element. The valence-band top is mixed with Cd's 4d levels, which r²SCAN+rVV10 puts too high. That favours a free hole, so a hole that would trap itself may have been missed.", "The remaining notes are on the crystal's structure and ground state.", "Learned potentials relaxed some other structures of this formula and put them higher, and DFT didn't calculate them, so one may still be lower.", "At its size, the gap in r²SCAN+rVV10 is typically 20 to 40% too narrow, by our tests, and can be under half the real one."]}, "run_times": {"this_property": ["Our DFT code, r²SCAN single point, 2 runs (5 atoms): 4 s (75 k-points) and 6 s (320 k-points) on 4 vCPUs (AMD EPYC).", "Our DFT code, r²SCAN single point with band energies, 5 runs (5 atoms, 196 k-points): from 5 s (bands at 6 k-points) to 11 s (bands at 118 k-points) on 4 vCPUs (AMD EPYC), summing to 35 s.", "Our DFT code, r²SCAN DFPT Γ-point phonons, permittivity and Born charges with their ground state (5 atoms, 320 k-points, 845-point k-mesh for the density and further k-points of its own for the field's response): 42 s on 16 vCPUs (AMD EPYC)."]}}